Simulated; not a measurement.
{"formula": "Na3(SeO4)F", "space_group": "P-43m", "property": "refractive index and optical absorption", "method": {"name": "r²SCAN by independent particles, moved to HSE06's gap, without excitons, local fields, phonons or spin–orbit coupling", "program": "dft", "known_error": "In our tests on 54 crystals with direct gaps over 1.2 eV, it missed the refractive index measured below the gap by 3% on average, while Abbe numbers were about a quarter too high, and absorption near the edge was often only half the measured."}, "notes": ["The onsets share the error of HSE06's gap. In our tests on 19 crystals other than halides to which it gave over 6 eV, HSE06 missed the measured gap, mostly an edge of absorption, by 0.65 eV on average, and was usually too narrow.", "The remaining notes are on the crystal's structure and ground state.", "The gap in r²SCAN is typically 20 to 30% too narrow, by our tests."], "structure": {"cell": {"a": 4.998}, "sites": [["Na", "3c", 0, 0.5, 0.5], ["Se", "1a", 0, 0, 0], ["O", "4e", 0.19, 0.19, 0.19], ["F", "1b", 0.5, 0.5, 0.5]], "relaxed_in": "r²SCAN", "starting_structure": "a calculated one, made by putting other elements into a structure from the Materials Project or the Crystallography Open Database and relaxing it with the learned potential PET-OMat"}, "values": {"refractive_index_at_long_wavelengths": 1.54, "electronic_permittivity": 2.37, "refractive_index_at_589_nm": 1.55, "abbe_number": 55, "onset_of_direct_absorption_at_1_per_μm_eV": 6.44, "onset_above_band_gap_eV": 0.23, "onset_of_direct_absorption_at_10_per_μm_eV": 6.97, "direct_absorption_at_589_nm_per_μm": 0, "efficiency_of_an_ideal_solar_cell_0.5_μm_thick_by_direct_absorption_percent": 0.0}, "ground_state": {"method": "r²SCAN", "program": "dft", "energy_above_hull_meV_per_atom": 38, "magnetic_order": "none"}, "notes_on_the_results": {"notes": ["Every transition is moved up by 1.35 eV, which makes the least direct gap 6.44 eV, as in HSE06. The band gap in HSE06 is 6.21 eV, and without phonons nothing is absorbed between the two.", "The transition across r²SCAN's least direct gap, at Γ, is allowed: its Kane energy 2|p|²/m is 3.77 eV, as a mean over polarisations. That is summed over the 3 transitions within about 0.03 eV of the lowest.", "Up to 13 eV, the mean ε₂, smoothed by 0.1 eV, has peaks of 2.0 at 7.8 eV, 1.7 at 8.9 eV, 3.6 at 10.4 eV and 3.1 at 12.2 eV."]}, "run_times": {"this_property": ["HSE06 single point with band energies (9 atoms, 54 k-points, bands at 2 k-points): 9 s on 16 vCPUs (Intel Xeon).", "r²SCAN single point with independent-particle optics (9 atoms, 128 k-points, 65 bands, k·p interpolation between the k-points): 26 s on 4 vCPUs (Intel Xeon).", "r²SCAN single point with independent-particle optics (9 atoms, 128 k-points, 1 k-point for the optics, 18 empty bands): 8 s on 4 vCPUs (Intel Xeon).", "Together these used 4.7 vCPU-minutes."]}}